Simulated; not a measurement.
{"formula": "Cs2NaYbI6", "space_group": "Fm-3m", "property": "orbital make-up of the electronic states", "method": {"name": "r²SCAN+rVV10, with Löwdin's projections of the states", "program": "our DFT code", "known_error": "In our tests on 61 crystals, our DFT code and VASP agreed within 0.05 eV on a centre and 1 point on a share nine times in ten, but another choice of orbitals often changes a share by 10 to 60% of itself, and typically moves a centre by 0.1 eV, or by 0.3 for an early metal's d and 0.7 for a metal's p."}, "notes": ["Our DFT code projects the states on free atoms' orbitals, made orthogonal by Löwdin's method, and our own script averages over energy, so counts and shares are approximate.", "A shell's centre is the mean energy of the middle 80% of its filled states, over all its element's atoms, and its marks are the means around their 10% and 90% points. Its count includes its share of the bonds, so a formally empty shell has one too.", "Energies are from the Fermi level, and states are counted down to −12 eV, or −17 for Cs 5p, Yb 5d and I 5p. A shell may have gaps between its marks, so its centre is a mean and needn't be a level. Weight in a distant band can pull a mark far out, and the centre too.", "Densities of states are of both spins, and are converged to about 5%, except beside narrow peaks and in dips. Those at the Fermi level are averaged over about 0.1 eV, so beside a steep edge they take in its tail.", "The empty d shell of Cs isn't projected on, though those of Ca, Sr and Ba are. So the other atoms' figures take in part of that weight, and can read up to about a fifth higher than they would beside one of those three.", "The rest of the states lies in shells that aren't named, such as most elements' outer s, or in no orbital, as between the atoms. Most metals' empty p shells aren't projected on, so their neighbours' counts and shares take in part of that weight.", "The d shell of Yb is wide enough to take in part of the neighbours' states, so its weight in the filled states and at the Fermi level can be too high.", "These states are calculated without spin–orbit coupling, which would split Cs 5p, I 5p and Yb 4f.", "The remaining notes are on the crystal's structure and ground state.", "r²SCAN binds trivalent Yb too weakly, by about 0.6 eV for each Yb atom beyond its usual error, and divalent YbCl₂ by 0.4, in our tests against measurement. It also puts Yb's filled 4f levels too high, which narrows the gap of a compound of divalent Yb or closes it.", "r²SCAN+rVV10 can give a metal moments that are too large, or that the real one lacks, and can choose the wrong order."], "caution": "The crystal's structure or ground state is in some doubt; see the notes after the results.", "structure": {"cell": {"a": 12.057}, "sites": [["Cs", "8c", 0.25, 0.25, 0.25], ["Na", "4a", 0, 0, 0], ["Yb", "4b", 0.5, 0.5, 0.5], ["I", "24e", 0.2532, 0, 0]], "relaxed_in": "r²SCAN+rVV10", "starting_structure": "a guess, made by putting other elements into another crystal's structure, and relaxing or resizing it with learned potentials"}, "values": {"filled_shells": {"Cs 5p": {"electrons_per_atom": 6.0, "centre_eV": -7.49, "lower_mark_eV": -7.5, "upper_mark_eV": -7.5}, "Yb 5d": {"electrons_per_atom": 2.1, "centre_eV": null, "lower_mark_eV": null, "upper_mark_eV": -1.2}, "Yb 4f": {"electrons_per_atom": 13.3, "centre_eV": -1.53, "lower_mark_eV": -2.1, "upper_mark_eV": -0.8}, "I 5p": {"electrons_per_atom": 5.5, "centre_eV": -1.22, "lower_mark_eV": -2.3, "upper_mark_eV": -0.3}}, "states_at_the_fermi_level_per_eV_per_atom": 0.63, "mean_states_per_eV_per_atom_in_ranges_from_the_fermi_level": {"−1.5 to 0 eV": 1.6, "−0.3 to 0 eV": 1.1, "0 to 0.3 eV": 0.34, "0 to 1.5 eV": 0.068}, "shares_at_the_fermi_level_percent": {"I 5p": 65, "Yb 4f": 35, "the rest": 1}, "states_at_the_fermi_level_per_eV_per_atom_of_its_element": {"Yb 5d": 0.006, "Yb 4f": 2.17, "I 5p": 0.68}}, "ground_state": {"method": "r²SCAN+rVV10", "program": "our DFT code", "energy_above_hull_meV_per_atom": 15, "magnetic_order": "ferromagnetic", "kind_of_order_is_decided_in_this_method": false}, "notes_on_the_results": {"notes": ["Part of Yb 5d lies far down, among the s bands, which pull its lower mark down to −11.4 eV, and can pull its centre too, which comes out at −3.65 eV, so neither is given as a value.", "Within 1.5 eV of the Fermi level the density of states, per eV and atom and averaged over about 0.1 eV, is highest (2.45) at the lower end of that range. Within 1.5 eV of the Fermi level it is lowest (0.000) at the upper end of that range.", "The remaining notes are on the crystal's structure and ground state.", "The magnetic order is undecided, since the lowest states are too close to rank with confidence. The spins lie 8.5 Å or more apart and hardly couple, so they would be paramagnetic at all but the lowest temperatures.", "A distortion to a lower symmetry strains the crystal by up to 1.2%, which is averaged out in the structure that is given.", "With an open 4f shell on Yb, the crystal may really have a gap: in our tests r²SCAN left none in NaYbS₂, to which HSE06 gave 2.2 eV."]}, "run_times": {"this_property": ["Our DFT code, r²SCAN+rVV10 single point with density of states (10 atoms, 5×5×5 k-mesh, 10×10×10 k-mesh for the density of states, spin-polarised): 2.1 min on 16 vCPUs (Intel Xeon)."]}}